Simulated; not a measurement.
{"property": "binding of a point defect to a dislocation", "host": "SiC", "host_structure": "4H", "dislocation": "basal 30° Shockley partial", "burgers_vector": "1/3⟨1-100⟩, 1.78 Å long", "line": "⟨11-20⟩", "glide_plane": "(0001)", "core": "Si core", "form": "glide set, with its core atoms paired along the line", "defect": "interstitial F", "series": ["Interstitials at the basal 30° Shockley partial (Si core) in 4H-SiC, by defect", "Interstitial F at the dislocations of 4H-SiC, by dislocation"], "definition": "The defect's energy in the perfect crystal less that at its best place found at the core, each over the same cell without it, so that a positive value means attraction. The defect is defined by the atoms added and removed, and may take any shape. The main value has the Fermi level at the middle of each method's own gap, and on each side the charge that HSE06 makes stable there, among those found. The cores' own bands keep their filling.", "cell": "A periodic cell of 896 atoms, 12.3 Å long along the line, has two straight dislocations of opposite sign, joined by a ribbon of single Shockley stacking fault. Each lies 17 Å from the nearest other, and the cell was strained to cancel its mean stress, except along the line. The two cores are chemically unlike. One dislocation takes the defect.", "method": "Plane-wave PAW DFT in our DFT code, at 0 K, with no vibrations or spin–orbit coupling. Every run has a cutoff of 330 eV (the middle of its fade, and below the program's default for many elements) and Gaussian smearing of 0.01 eV. r²SCAN relaxed the structures, at its own lattice. The values in HSE06 and a dielectric-dependent r²SCAN hybrid (15.1% exact exchange, which is 1/ε∞ in r²SCAN) are single points on those. Each supercell's energy follows our DFT code's search for lower electronic states, magnetic ones included. The reference is a perfect supercell of 896 atoms with the same length along the line. Forces are under 0.02 eV/Å, at the k-point (¼, ¼, ¼). Charged cells have Kumagai and Oba's correction, with r²SCAN's static permittivity (a mean of 10.0), and the two cells are aligned by the potential at the atoms farthest from the cores. A charge counts only where our own test finds its carriers bound to the defect, and not spread through the cell or along a core. A carrier that only a hybrid's own relaxation would trap is missed.", "search": "At the core the learned potential PET-MAD made 96 relaxations, from unlike hollows and other places and from random leaps. At each charge of the main search another learned potential relaxed 76 starts. DFT relaxed 7 structures: the lowest of those, and at other charges its own lowest and some with a bond opened. The perfect crystal was searched likewise, with 13 in DFT.", "known_errors": "This kind of calculation missed its small check against measurements. In Si, r²SCAN binds neutral O 44% and neutral B 90% more strongly than measured, and neutral Au 53% more weakly, though measurements average over sites. A weaker check of sites, mostly against images of nitride alloys, passed with 9 of 10: in eight cases in GaN, AlN and diamond (four from one experiment) r²SCAN puts the solute on the observed side of the core, as its size alone would, and in GaN it picks the dislocation that gathers more Al, but not the one that gathers more Mg. Binding energies in other hosts, and the charge levels, are unchecked. In 15 repeats, a cell with 1.8 times the atoms changed r²SCAN's binding by 0.025 eV (3%) on average, and by up to 0.08 eV (20%) for a charged dopant in GaAs. In 5, a longer line changed it by 0.016 eV (1%) on average. In 29 random cases, two searches from different seeds, one twice as wide and neither with exchanges of atoms, gave main values within 0.05 eV in 25. For a vacancy and an interstitial in SiC they differed by 0.6 and 0.7 eV (19 and 66%). In 6 cases the energy at some charge differed by over 0.1 eV, so the other charges and the levels are less sure. On 67 bindings in 14 semiconductors, r²SCAN in VASP differed by 0.024 eV (2%) on average, and at most by 0.18 eV (43%), for Cu in InP. That leaves out five in which VASP ended in another spin state, and those in which it gave no value. In 58 tests of r²SCAN, PBEsol and RPBE on small cells, these settings gave forces within 0.5% of those at 600 eV with the default cores.", "charge": {"at_the_core": 1, "in_the_perfect_crystal": -1}, "binding_energy_eV": {"r²SCAN": 2.05, "HSE06": 2.25, "dielectric-dependent r²SCAN hybrid": 2.23}, "agreement": "All find attraction. They span 0.20 eV, or 9% of their mean size.", "by_charge": {"+1": {"r²SCAN at the core": "2 Si at 1.66–1.67 Å, 0.0 μB", "r²SCAN in the perfect crystal": "1 C + 1 Si at 1.49–1.68 Å, 0.0 μB", "binding_eV": {"r²SCAN": 3.62, "HSE06": 3.48}}, "0": {"r²SCAN at the core": "2 Si at 1.69–1.88 Å, 1.0 μB", "r²SCAN in the perfect crystal": "1 Si + 1 C at 1.61–2.00 Å, 1.0 μB, and metastable, as freeing carriers to a band gains 0.51 eV"}, "−1": {"r²SCAN at the core": "2 Si at 1.82–1.85 Å, 0.0 μB", "r²SCAN in the perfect crystal": "3 Si + 6 C at 1.86–2.29 Å, 0.0 μB", "binding_eV": {"r²SCAN": 2.01, "HSE06": 1.98}}, "−3": {"r²SCAN at the core": "leaves electrons in a band", "r²SCAN in the perfect crystal": "not calculated"}}, "charge_levels": {"about": "Transitions between the charges that count, in eV above the perfect crystal's valence edge, so with no shallow, hydrogen-like ones. HSE06 has only the charges that r²SCAN makes stable, or nearly so, in or near its gap, at the core or in the crystal. The core's are given only within the window in which the clean core stays neutral, as judged by the clean array's bands and by opening a bond to trap two carriers.", "r²SCAN": {"crystal's_gap": 2.61, "in_the_perfect_crystal": {"+1/−1": 0.52}, "window": [0.44, 2.44], "at_the_core": {"+1/−1": 1.32}, "binding_eV_with_the_Fermi_level_at_the_window's_ends": [3.62, 2.01]}, "HSE06": {"crystal's_gap": 3.14, "in_the_perfect_crystal": {"+1/−1": 0.96}, "window": [0.72, 2.96], "at_the_core": {"+1/−1": 1.71}, "binding_eV_with_the_Fermi_level_at_the_window's_ends": [3.48, 1.98]}}, "by_place": {"about": "r²SCAN's binding at each unlike place that it relaxed, with the charge −1 there and in the perfect crystal.", "columns": ["x from the core's middle (Å)", "y", "the clean site's volume (% over the crystal's)", "nearest atoms", "binding (eV)"], "rows": [[0.0, 0.4, 2.4, "2 Si at 1.82–1.85 Å", 2.01], [0.0, 0.4, 3.7, "2 Si at 1.63–1.98 Å", 0.38]]}, "structures_in_r²SCAN": {"about": "Of the main states. Atoms are given in Å from the guest, with z along the line, and at the core y normal to (0001). The crystal's nearest neighbours are 1.89 Å apart. An interstitial's clean site is the six nearest atoms of the clean cell. A Löwdin charge depends on its basis, and suits only a comparison of the two places.", "clean_core": {"period_ang": 6.16, "in_6.16_ang_of_line": {"rings_of_3_4_5_or_7_atoms": {"5": 3}, "atoms_without_their_four_usual_neighbours": {"Si bonded to 3 C and 1 Si": 2}}, "shortest_and_longest_bonds_ang": {"Si–C": [1.83, 1.99], "Si–Si": [2.36, 2.36]}, "least_and_greatest_bond_angle_deg": [91, 124]}, "at_the_core": {"ang_from_the_core's_middle": 0.3, "side": "level with its middle", "clean_site's_Voronoi_volume_percent_over_the_crystal's": 5.3, "electron's_potential_energy_at_the_clean_site_over_the_far_atoms'_eV": 0.09, "nearest_atoms": "2 Si at 1.66–1.67 Å", "host_atoms_that_moved_over_0.3_bonds": 0, "Lowdin_charge_e": -0.41, "moment_added_to_the_cell_muB": 0.0, "charge_correction_eV": 0.08, "atoms": ["F 0.00 0.00 0.00", "Si 0.10 0.14 1.65", "Si -0.03 0.14 -1.66", "C -1.67 -0.69 -1.37", "C 1.73 -0.68 1.36", "Si -2.49 -0.03 0.25", "C 0.05 1.96 1.59", "C -1.54 -0.65 1.90", "C 0.02 1.96 -1.60", "C 1.60 -0.67 -1.89", "Si 2.56 -0.04 -0.25", "Si 0.91 2.54 -0.03", "Si -1.38 -2.54 -1.00", "Si 1.48 -2.56 0.99", "C -2.56 1.86 0.14", "C -0.37 -3.10 0.65", "C 2.63 1.84 -0.15"]}, "in_the_perfect_crystal": {"nearest_atoms": "3 Si + 6 C at 1.86–2.29 Å", "host_atoms_that_moved_over_0.3_bonds": 0, "Lowdin_charge_e": -0.44, "moment_added_to_the_cell_muB": 0.0, "charge_correction_eV": 0.07, "atoms": ["F 0.00 0.00 0.00", "Si -0.88 -0.63 1.52", "Si -0.88 -0.63 -1.52", "Si 1.75 -0.63 0.00", "C -0.93 1.31 -1.60", "C -0.93 1.31 1.60", "C 1.85 1.31 0.00", "C 0.93 -1.33 1.61", "C 0.93 -1.33 -1.61", "C -1.87 -1.33 0.00", "Si 0.89 1.89 1.54", "Si 0.89 1.89 -1.54", "Si -1.78 1.89 0.00"]}}, "run_times": ["r²SCAN relaxation of the host alone in the dipole's cell, with a search for lower electronic states, in our DFT code (896 atoms): 552 s on 32 vCPUs (AMD EPYC).", "a search of a defect's sites and shapes, with the learned potential PET-MAD, 2 runs (896 atoms): 432 to 570 s each on 16 vCPUs (AMD EPYC, Intel Xeon).", "r²SCAN relaxation of the defect in the dipole's cell, with a search for lower electronic states, in our DFT code, 7 runs (897 atoms): 35 to 105 s each on one H100.", "relaxations with a learned potential, and not DFT, 10 runs (897 atoms): 15 to 51 s each on one shared H100.", "r²SCAN relaxation of the host after the guest has left, in the dipole's cell, with a search for lower electronic states, in our DFT code, 2 runs (896 atoms): 33 to 36 s each on one H100.", "HSE06 single point of the defect in the dipole's cell, with a search for lower electronic states, in our DFT code, 3 runs (897 atoms): 61 to 62 s each on one H100.", "HSE06 single point of the host alone in the dipole's cell, with a search for lower electronic states, in our DFT code (896 atoms): 57 s on one H200.", "r²SCAN relaxation of carriers that the clean core traps, in the dipole's cell, with a search for lower electronic states, in our DFT code, 2 runs (896 atoms): 548 to 551 s each on 32 vCPUs (AMD EPYC).", "HSE06 single point of carriers that the clean core traps, in the dipole's cell, with a search for lower electronic states, in our DFT code (896 atoms): 56 s on one H200.", "dielectric-dependent r²SCAN hybrid single point of the defect in the dipole's cell, with a search for lower electronic states, in our DFT code (897 atoms): 88 s on one H100.", "dielectric-dependent r²SCAN hybrid single point of the host alone in the dipole's cell, with a search for lower electronic states, in our DFT code (896 atoms): 78 s on one H200.", "r²SCAN relaxation of the host alone in the perfect supercell, with a search for lower electronic states, in our DFT code (896 atoms): 455 s on 32 vCPUs (AMD EPYC).", "r²SCAN relaxation of the defect in the perfect supercell, with a search for lower electronic states, in our DFT code, 13 runs (897 atoms): 33 to 82 s each on one H100.", "HSE06 single point of the defect in the perfect supercell, with a search for lower electronic states, in our DFT code, 2 runs (897 atoms): 63 s each on one H100.", "HSE06 single point of the host alone in the perfect supercell, with a search for lower electronic states, in our DFT code (896 atoms): 61 s on one H200.", "dielectric-dependent r²SCAN hybrid single point of the defect in the perfect supercell, with a search for lower electronic states, in our DFT code (897 atoms): 87 s on one H100.", "dielectric-dependent r²SCAN hybrid single point of the host alone in the perfect supercell, with a search for lower electronic states, in our DFT code (896 atoms): 88 s on one H100."]}